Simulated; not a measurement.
{"formula": "VCo4Al5", "space_group": "P4/mmm", "property": "orbital make-up of the electronic states", "method": {"name": "r²SCAN, with Löwdin's projections of the states", "program": "our DFT code", "known_error": "In our tests on 61 crystals, our DFT code and VASP agreed within 0.05 eV on a centre and 1 point on a share nine times in ten, but another choice of orbitals often changes a share by 10 to 60% of itself, and typically moves a centre by 0.1 eV, or by 0.3 for an early metal's d and 0.7 for a metal's p."}, "notes": ["Our DFT code projects the states on free atoms' orbitals, made orthogonal by Löwdin's method, and our own script averages over energy, so counts and shares are approximate.", "A shell's centre is the mean energy of the middle 80% of its filled states, over all its element's atoms, and its marks are the means around their 10% and 90% points. Its count includes its share of the bonds, so a formally empty shell has one too.", "Energies are from the Fermi level, and states are counted down to −12 eV, or −17 for V 3d and Al 3p. A shell may have gaps between its marks, so its centre is a mean and needn't be a level. Weight in a distant band can pull a mark far out, and the centre too.", "Densities of states are of both spins, and are converged to about 5%, except beside narrow peaks and in dips. Those at the Fermi level are averaged over about 0.1 eV, so beside a steep edge they take in its tail.", "The rest of the states lies in shells that aren't named, such as most elements' outer s, or in no orbital, as between the atoms. Most metals' empty p shells aren't projected on, so their neighbours' counts and shares take in part of that weight.", "The remaining notes are on the crystal's structure and ground state.", "r²SCAN puts the magnetic metals Cr, Fe and Co too low in energy beside many of their compounds, so one that has been made can seem unstable, most of all where that element is among its competing phases.", "r²SCAN can give a metal moments that are too large, or that the real one lacks, and can choose the wrong order."], "values": {"filled_shells": {"V 3d": {"electrons_per_atom": 4.0, "centre_eV": -1.69, "lower_mark_eV": -3.7, "upper_mark_eV": -0.5}, "Co 3d": {"electrons_per_atom": 8.1, "centre_eV": -2.06, "lower_mark_eV": -4.0, "upper_mark_eV": -1.0}, "Al 3p": {"electrons_per_atom": 2.3, "centre_eV": -4.26, "lower_mark_eV": -8.2, "upper_mark_eV": -1.5}}, "states_at_the_fermi_level_per_eV_per_atom": 0.19, "mean_states_per_eV_per_atom_in_ranges_from_the_fermi_level": {"−1.5 to 0 eV": 0.99, "−0.3 to 0 eV": 0.22, "0 to 0.3 eV": 0.27, "0 to 1.5 eV": 0.51}, "shares_at_the_fermi_level_percent": {"Co 3d": 40, "V 3d": 32, "Al 3p": 16, "the rest": 11}, "states_at_the_fermi_level_per_eV_per_atom_of_its_element": {"V 3d": 0.62, "Co 3d": 0.2, "Al 3p": 0.064}}, "structure": {"cell": {"a": 2.784, "c": 15.548}, "sites": [["V", "1a", 0, 0, 0], ["Co", "2g", 0, 0, 0.2182], ["Co", "2g", 0, 0, 0.4063], ["Al", "1d", 0.5, 0.5, 0.5], ["Al", "2h", 0.5, 0.5, 0.1251], ["Al", "2h", 0.5, 0.5, 0.3123]], "relaxed_in": "r²SCAN", "starting_structure": "a calculated one from the Alexandria database"}, "ground_state": {"method": "r²SCAN", "program": "our DFT code", "energy_above_hull_meV_per_atom": 11, "magnetic_order": "antiferromagnetic"}, "notes_on_the_results": {"notes": ["Within 1.5 eV of the Fermi level the density of states, per eV and atom and averaged over about 0.1 eV, is highest (2.28) at −1.40 eV. It stays above half of that from −2.18 to −0.93 eV, which reaches beyond those 1.5 eV. Within 1.5 eV of the Fermi level it is lowest (0.19) at the Fermi level."]}, "run_times": {"this_property": ["Our DFT code, r²SCAN single point with density of states (20 atoms, 243 k-points, 1,445-point k-mesh for the density of states, spin-polarised): 41 s on 16 vCPUs (AMD EPYC)."]}}